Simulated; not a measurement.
{"formula": "LiAcPuO6", "space_group": "P312", "property": "electric field gradients and quadrupole couplings", "method": {"name": "r²SCAN", "program": "dft", "known_error": "In our tests on 74 crystals, 83 quadrupole couplings of various elements lay typically 10% from the measured ones, and within 25% four times in five, though small ones can be far off."}, "notes": ["The gradients are for atoms at rest. Vzz is the tensor's principal value of largest size. A coupling is the size of eQVzz/h, for the isotope's tabulated quadrupole moment Q (Stone, IAEA, INDC(NDS)-0833, 2021).", "Spin–orbit coupling is left out, which can move the gradients at and beside Pu. In our tests it moved some heavy elements' by next to nothing, and Bi's in Bi₂Se₃ by over half.", "We haven't compared a gradient at Ac with measurement, so the known error doesn't cover it.", "The remaining notes are on the crystal's structure and ground state.", "The ground state's two gaps alone don't show whether spin–orbit coupling has inverted the bands.", "Where empty 5f levels set the gap, that in r²SCAN can be far narrower than a hybrid functional's, and we haven't tested it against measurement.", "With spin–orbit coupling a gap in r²SCAN is usually too narrow, unless the bands are inverted, so it needn't be nearer the real one than the gap without."], "values": {"sites": {"Li": {"Vzz_1e21_V_per_m2": -0.028, "asymmetry": 0.0, "Vzz_axis": "along c", "isotope": "7Li", "quadrupole_coupling_size_MHz": 0.027, "highest_NQR_line_MHz": 0.013}, "Ac": {"Vzz_1e21_V_per_m2": -16.7, "asymmetry": 0.0}, "Pu": {"Vzz_1e21_V_per_m2": null}, "O": {"Vzz_1e21_V_per_m2": 5.04, "asymmetry": 0.36, "isotope": "17O", "quadrupole_coupling_size_MHz": 3.12, "highest_NQR_line_MHz": 0.913}}}, "structure": {"cell": {"a": 5.34, "c": 5.359}, "sites": [["Li", "1a", 0, 0, 0], ["Ac", "1d", "1/3", "2/3", 0.5], ["Pu", "1e", "2/3", "1/3", 0], ["O", "6l", 0.3548, 0.0474, 0.2093]], "relaxed_in": "r²SCAN", "starting_structure": "a calculated one from the Alexandria database"}, "ground_state": {"method": "r²SCAN", "program": "dft", "energy_above_hull_meV_per_atom": 138, "magnetic_order": "none"}, "notes_on_the_results": {"notes": ["In 10²¹ V/m², Vzz comes out as −0.79 (asymmetry 0.00) at Pu. That isn't given as a value, since the f shell may be partly filled, and this calculation can't be relied on for which of its orbitals are filled."]}, "run_times": {"this_property": ["r²SCAN single point with electric field gradients (9 atoms, 7×7×7 k-mesh): 21 s on 4 vCPUs (Intel Xeon)."]}}